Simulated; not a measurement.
{"formula": "SrCaMgAs2", "space_group": "Cmc2_1", "property": "Seebeck coefficient against doping and temperature", "of": {"carriers": "electrons"}, "method": {"name": "Boltzmann equation at a constant relaxation time, on HSE06's bands with spin–orbit coupling, as our own script fitted them to its levels and r²SCAN's", "program": "The DFT code and BoltzTraP2 26.3.1", "known_error": "In our only tests with gaps over 1 eV in r²SCAN, on three oxides and TiCoSb, whose gaps reach 2.2 eV, it fell short of all 14 measured coefficients, typically by a third. Our checks add no k-points between the lines that a note describes, so a value can occasionally be off by several times what they show, above all where many bands cross near an edge, as in a supercell."}, "notes": ["Each mass is that of one parabolic band with as many electrons and the same conductivity or Seebeck coefficient.", "The values without an axis are for grains of all orientations side by side.", "While one sign of carrier conducts, the coefficient depends on how the relaxation time changes with energy, and not on its length. The second set of values has scattering in proportion to the density of states, which in doped crystals missed measurements by more, nearly always falling short, and sometimes had the wrong sign.", "Doping only moves the Fermi level in the static crystal's bands, which is crude at 10²¹ per cm³. Phonon drag and polarons are left out, and whether the crystal can be so doped or so heated isn't calculated.", "The remaining notes are on the crystal's structure and ground state.", "The gap in r²SCAN+rVV10 is typically 20 to 30% too narrow, by our tests."], "caution": "Some of these results are doubtful; see the notes after them.", "structure": {"cell": {"a": 4.376, "b": 16.999, "c": 7.066}, "sites": [["Sr", "4a", 0, 0.1994, 0], ["Ca", "4a", 0, 0.0282, 0.309], ["Mg", "4a", 0, 0.404, 0.1455], ["As", "4a", 0, 0.1695, 0.5476], ["As", "4a", 0, 0.4419, 0.519]], "relaxed_in": "r²SCAN+rVV10", "starting_structure": "a calculated one, made by putting other elements into a structure from the Materials Project or the Crystallography Open Database and relaxing it with the learned potential PET-OMat"}, "values": {"net_doping_per_cm3": [1e+18, 1e+19, 1e+20, 1e+21], "seebeck_coefficient_microvolt_per_K": {"300 K": [-387, -198, -62, null], "600 K": [-479, -284, -117, null], "900 K": [-539, -343, -165, -74]}, "seebeck_coefficient_with_scattering_by_density_of_states_microvolt_per_K": {"300 K": [-341, -155, -36, null], "600 K": [-427, -233, -72, null], "900 K": [-477, -281, -101, 19]}, "seebeck_coefficient_by_axis_microvolt_per_K": {"a": {"300 K": [-387, -198, -62, null], "600 K": [-479, -284, -116, null], "900 K": [-536, -340, -162, -66]}, "b": {"300 K": [-387, -198, -64, null], "600 K": [-480, -286, -118, null], "900 K": [-538, -342, -162, -57]}, "c": {"300 K": [-387, -197, -62, null], "600 K": [-480, -285, -121, null], "900 K": [-549, -353, -183, -105]}}, "conductivity_over_relaxation_time_1e18_per_ohm_m_s": {"300 K": [0.085, 0.84, 7.7, null], "600 K": [0.08, 0.8, 7.4, null], "900 K": [0.075, 0.74, 6.9, 43]}, "conductivity_over_relaxation_time_by_axis_1e18_per_ohm_m_s": {"a": {"300 K": [0.18, 1.8, 16, null], "600 K": [0.17, 1.7, 16, null], "900 K": [0.16, 1.6, 15, 84]}, "b": {"300 K": [0.034, 0.33, 3.1, null], "600 K": [0.032, 0.32, 3.0, null], "900 K": [0.03, 0.3, 2.8, 15]}, "c": {"300 K": [0.039, 0.39, 3.5, null], "600 K": [0.037, 0.37, 3.4, null], "900 K": [0.035, 0.35, 3.3, 30]}}, "undoped_seebeck_coefficient_microvolt_per_K": {"900 K": -245}, "undoped_seebeck_coefficient_with_scattering_by_density_of_states_microvolt_per_K": {"900 K": -402}, "undoped_seebeck_coefficient_by_axis_microvolt_per_K": {"a": {"900 K": -728}, "b": {"900 K": -138}, "c": {"900 K": 444}}, "undoped_conductivity_over_relaxation_time_1e18_per_ohm_m_s": {"900 K": 0.00042}, "undoped_conductivity_over_relaxation_time_by_axis_1e18_per_ohm_m_s": {"a": {"900 K": 0.00065}, "b": {"900 K": 0.00018}, "c": {"900 K": 0.00043}}, "undoped_carriers_of_each_sign_per_cm3": {"900 K": 3500000000000000.0}, "fermi_level_above_the_conduction_band_bottom_eV": {"300 K": [-0.05, 0.02, 0.17, null], "600 K": [-0.16, -0.03, 0.15, null], "900 K": [-0.29, -0.11, 0.12, 0.49]}, "conductivity_mass_in_electron_masses": {"300 K": [0.33, 0.33, 0.37, null], "600 K": [0.35, 0.35, 0.38, null], "900 K": [0.38, 0.38, 0.41, 0.66]}, "seebeck_mass_in_electron_masses": {"300 K": [0.44, 0.44, 0.46, null], "600 K": [0.45, 0.45, 0.47, null], "900 K": [0.47, 0.48, 0.51, 0.85]}, "highest_power_factor_over_relaxation_time_1e10_W_per_m_K2_s": {"300 K": 3.6, "600 K": 12, "900 K": 24}, "doping_at_that_power_factor_per_cm3": {"300 K": 3e+19, "600 K": 9e+20, "900 K": 1e+21}, "seebeck_coefficient_at_that_power_factor_microvolt_per_K": {"300 K": -132, "600 K": -53, "900 K": -75}, "with_a_coefficient_of_at_least_100_microvolt_per_K": {"highest_power_factor_over_relaxation_time_1e10_W_per_m_K2_s": {"600 K": 10, "900 K": 21}, "doping_at_that_power_factor_per_cm3": {"600 K": 8e+19, "900 K": 4e+20}, "seebeck_coefficient_at_that_power_factor_microvolt_per_K": {"600 K": -130, "900 K": -100}}, "gap_of_these_bands_eV": 1.49}, "ground_state": {"method": "r²SCAN+rVV10", "program": "dft", "energy_above_hull_meV_per_atom": 0, "magnetic_order": "none"}, "notes_on_the_results": {"notes": ["The bands are r²SCAN's, corrected by a fit to HSE06's own levels at 42 k-points. Near the edges the fit misses a point that is left out of it by about 4 meV, on average.", "The bands have a gap of 1.49 eV, against a gap of 1.27 eV in r²SCAN with spin–orbit coupling.", "Within 0.3 eV of their bottom, the conduction bands have minima at the zone-boundary point k = (0, 1, 0) (one valley). Here k is in the reciprocal axes of the conventional cell. Valleys with a barrier of under 15 meV between them count as one. Where two bands cross, the interpolation can make the crossing look like a valley.", "The sums count the calculated bands' states within 1.2 eV of the band edges, with BoltzTraP2's limit on the Fermi function's argument (fd._FD_XMAX) set to 60. For the second set, our script finds the mean squared velocity at each energy in bins of 0.005 meV, on up to eight randomly shifted k-meshes.", "BoltzTraP2 interpolated the bands from 342 k-points that symmetry leaves distinct, and misses further points near the edges by about 1 meV. The crystal's lattice planes lie up to 8.5 Å apart, so each k-point near a band edge was put on a line of 12 across the zone, at right angles to those planes. As a check, the sums were repeated with lines of half as many, and with a Fourier series that is smoother from one line to the next, each time with other random shifts. That changes the given tables of Seebeck coefficients and conductivities by 5% or less, with a coefficient's size taken as at least 86 μV/K and at most 500.", "The undoped values hang on the gap, and the coefficient above all on the assumption that electrons and holes have the same relaxation time. At 900 K they hold only for a perfect crystal, since a real one's defects can outnumber so few carriers. At 300 and 600 K so few carriers cross the gap that they aren't given.", "A null Seebeck coefficient at one doping is where the Fermi level would lie over 0.5 eV beyond the gap, which wasn't calculated.", "The highest power factor is sought among the dopings of 10¹⁷ to 10²¹ per cm³ that give the coefficient the carriers' own sign, and leave the Fermi level within 0.5 eV of the gap. At 600 K it is still rising at one of those limits. At 600 and 900 K its coefficient is under 100 μV/K in size, so the carriers' own conduction of heat would leave a poor thermoelectric."]}, "run_times": {"this_property": ["r²SCAN single point, 2 runs (10 atoms): 12 s (40 k-points) and 20 s (162 k-points) on 4 vCPUs (AMD EPYC).", "r²SCAN single point with band energies, 3 runs (10 atoms, 40 k-points): from 12 s (bands at 8 k-points) to 24 s (bands at 63 k-points) on 4 vCPUs (AMD EPYC), summing to 53 s.", "r²SCAN+SOC single point with band energies, 5 runs (10 atoms, 40 k-points): from 20 s (bands at 8 k-points) to 78 s (bands at 78 k-points) on 16 vCPUs (Intel Xeon), summing to 3.6 min.", "Gaussian-process model of a hybrid's correction to the bands, 3 runs: 1 to 2 s each on 4 vCPUs (AMD EPYC), summing to 4 s.", "HSE06+SOC single point with band energies, 3 runs (10 atoms, 36 k-points, light settings): from 68 s to 1.7 min (both of those: bands at 9 k-points) on 32 vCPUs, summing to 4.3 min.", "r²SCAN+SOC single point with band energies, 2 runs (10 atoms, 40 k-points): 3.0 min (bands at 88 k-points) and 3.2 min (bands at 87 k-points) on 16 vCPUs (Intel Xeon).", "BoltzTraP2, band interpolation and Boltzmann transport, 3 runs (10 atoms, 16 bands): from 22 s (342 irreducible k-points) to 34 s (249 irreducible k-points) on 4 vCPUs (Intel Xeon), summing to 87 s.", "BoltzTraP2, band interpolation and search for valleys (10 atoms, 16 bands, 173 irreducible k-points): 4 s on 4 vCPUs (Intel Xeon).", "Together these used 5.1 vCPU-hours."]}}